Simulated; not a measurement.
{"formula": "K2PbZrTe4", "space_group": "P2/m", "property": "spin–orbit splittings at the band edges", "method": {"name": "r²SCAN with spin–orbit coupling", "program": "dft", "known_error": "In our tests on 11 semiconductors with no atom heavier than tellurium, r²SCAN's split-off energies were typically 5% under the measured ones (in Carrier and Wei, arXiv:cond-mat/0403409), while its gaps are usually too narrow, and its spin splittings have had only one test against measurement (Sakano et al., arXiv:1205.3005)."}, "notes": ["The bands, and so the gap, were made self-consistent with spin–orbit coupling, with no atom moved.", "The crystal has an inversion, which with time reversal keeps every level twofold, so no band's spins are split.", "Coordinates of k are in the reciprocal axes of the conventional cell.", "The remaining notes are on the crystal's structure and ground state.", "Without spin–orbit coupling, the gap in r²SCAN+rVV10 of a compound of Pb, Bi or Po can be far wider than the real one, as it is in PbTe and Bi₂Te₃.", "With spin–orbit coupling a gap in r²SCAN+rVV10 is usually too narrow, so it needn't be nearer the real one than the gap without."], "values": {"r²SCAN_gap_without_the_coupling_eV": 0.41, "r²SCAN_gap_with_the_coupling_eV": 0.29, "valence_top_at": "zone-boundary point k = (0.5, 0, 0)", "conduction_bottom_at": "Γ", "valence_spin_splitting_meV": 0, "valence_spin_splitting_coefficient_α_eV_Å": 0, "conduction_spin_splitting_meV": 0, "conduction_spin_splitting_coefficient_α_eV_Å": 0}, "structure": {"cell": {"a": 7.883, "b": 4.39, "c": 8.37, "beta": 106.66}, "sites": [["K", "1a", 0, 0, 0], ["K", "1e", 0.5, 0.5, 0], ["Pb", "1f", 0, 0.5, 0.5], ["Zr", "1g", 0.5, 0, 0.5], ["Te", "2m", 0.264, 0, 0.711], ["Te", "2n", 0.2858, 0.5, 0.2976]], "relaxed_in": "r²SCAN+rVV10", "starting_structure": "a calculated one from the Alexandria database"}, "ground_state": {"method": "r²SCAN+rVV10", "program": "dft", "energy_above_hull_meV_per_atom": 0, "magnetic_order": "none"}, "notes_on_the_results": {"notes": ["Without the coupling, the valence edge at the zone-boundary point k = (0.5, 0, 0) has three levels within 862 meV. With it, the second pair of levels there lies 410 meV lower than the first, and the third 1.17 eV lower. The closest fit to one threefold level has a split-off energy of 709 meV. That doesn't count as a value, since levels so far apart may be unrelated, and fit by chance.", "Without the coupling, the conduction edge isn't a threefold level that lies clear of the other bands, so it gets no split-off energy."]}, "run_times": {"this_property": ["r²SCAN single point, 2 runs (8 atoms): 9 s (140 k-points) and 17 s (36 k-points) on 4 vCPUs (Intel Xeon).", "r²SCAN single point with band energies (8 atoms, 80 k-points, bands at 138 k-points): 13 s on 16 vCPUs (Intel Xeon).", "r²SCAN single point with band energies, 3 runs (8 atoms, 80 k-points): from 8 s to 24 s (both of those: bands at 10 k-points) on 4 vCPUs (Intel Xeon), summing to 45 s.", "r²SCAN+SOC single point with band energies (8 atoms, 54 k-points, with a search for the band edges over many further k-points): 10 s on 16 vCPUs (Intel Xeon).", "Together these used 11 vCPU-minutes."]}}